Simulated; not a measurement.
{"formula": "PdRuF5", "space_group": "P-1", "property": "orbital make-up of the electronic states", "method": {"name": "r²SCAN, with Löwdin's projections of the states", "program": "our DFT code", "known_error": "In our tests on 61 crystals, our DFT code and VASP agreed within 0.05 eV on a centre and 1 point on a share nine times in ten, but another choice of orbitals often changes a share by 10 to 60% of itself, and typically moves a centre by 0.1 eV, or by 0.3 for an early metal's d and 0.7 for a metal's p."}, "notes": ["Our DFT code projects the states on free atoms' orbitals, made orthogonal by Löwdin's method, and our own script averages over energy, so counts and shares are approximate.", "A shell's centre is the mean energy of the middle 80% of its filled states, over all its element's atoms, and its marks are the means around their 10% and 90% points. Its count includes its share of the bonds, so a formally empty shell has one too.", "What a shell has below the lowest energy that is counted, as in the 2s bands of N, O and F, is left out, so its count can be short.", "Energies are from the Fermi level, and states are counted down to −12 eV. A shell may have gaps between its marks, so its centre is a mean and needn't be a level. Weight in a distant band can pull a mark far out, and the centre too.", "Densities of states are of both spins, and are converged to about 5%, except beside narrow peaks and in dips. Those at the Fermi level are averaged over about 0.1 eV, so beside a steep edge they take in its tail.", "The rest of the states lies in shells that aren't named, such as most elements' outer s, or in no orbital, as between the atoms. Most metals' empty p shells aren't projected on, so their neighbours' counts and shares take in part of that weight.", "The remaining notes are on the crystal's structure and ground state.", "Without a U, r²SCAN can turn an insulating oxide or halide with moments into a metal.", "r²SCAN can give a metal moments that are too large, or that the real one lacks, and can choose the wrong order."], "caution": "The crystal's structure or ground state is in some doubt; see the notes after the results.", "values": {"filled_shells": {"Pd 4d": {"electrons_per_atom": 8.5, "centre_eV": -2.01, "lower_mark_eV": -5.2, "upper_mark_eV": -1.1}, "Ru 4d": {"electrons_per_atom": 5.8, "centre_eV": -3.06, "lower_mark_eV": -7.6, "upper_mark_eV": -0.3}, "F 2p": {"electrons_per_atom": 5.6, "centre_eV": -5.59, "lower_mark_eV": -7.4, "upper_mark_eV": -3.4}}, "states_at_the_fermi_level_per_eV_per_atom": 0.21, "mean_states_per_eV_per_atom_in_ranges_from_the_fermi_level": {"−1.5 to 0 eV": 0.61, "−0.3 to 0 eV": 0.5, "0 to 0.3 eV": 0.17, "0 to 1.5 eV": 0.3}, "shares_at_the_fermi_level_percent": {"Ru 4d": 43, "Pd 4d": 41, "F 2p": 13, "the rest": 3}, "states_at_the_fermi_level_per_eV_per_atom_of_its_element": {"Pd 4d": 0.61, "Ru 4d": 0.64, "F 2p": 0.039}}, "structure": {"cell": {"a": 5.388, "b": 5.549, "c": 7.53, "alpha": 70.09, "beta": 69.34, "gamma": 73.59}, "sites": [["Pd", "2i", 0.4976, 0.501, 0.2478], ["Ru", "1a", 0, 0, 0], ["Ru", "1b", 0, 0, 0.5], ["F", "2i", 0.0915, 0.0772, 0.7077], ["F", "2i", 0.2695, 0.6826, 0.0108], ["F", "2i", 0.2717, 0.2019, 0.9441], ["F", "2i", 0.2734, 0.6803, 0.5142], ["F", "2i", 0.2789, 0.1946, 0.3196]], "relaxed_in": "r²SCAN", "starting_structure": "a calculated one from the Alexandria database"}, "ground_state": {"method": "r²SCAN", "program": "our DFT code", "energy_above_hull_meV_per_atom": 78, "magnetic_order": "ferromagnetic"}, "notes_on_the_results": {"notes": ["Within 1.5 eV of the Fermi level the density of states, per eV and atom and averaged over about 0.1 eV, is highest (1.64) at the lower end of that range. Within 1.5 eV of the Fermi level it is lowest (0.12) at the upper end of that range.", "The remaining notes are on the crystal's structure and ground state.", "The crystal's relaxation began in space group C2/c with 14 atoms in the primitive cell, and didn't keep that symmetry.", "The ground state leaves out spin–orbit coupling, which is strong on Ru, and can change or remove the moments, and with them the order and any gap."]}, "run_times": {"this_property": ["Our DFT code, r²SCAN single point with density of states (28 atoms, 168 k-points, 910-point k-mesh for the density of states, spin-polarised): 6.9 min on 16 vCPUs (AMD EPYC)."]}}